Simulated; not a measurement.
{"formula": "La2Mn3Cu9P7", "space_group": "P-6", "property": "a calculation that gave no result", "of": {"calculation": "magnetocrystalline anisotropy", "settings": {"functional": "r2SCAN", "self-consistent": false}}, "method": {"name": "magnetocrystalline anisotropy, for the crystal as relaxed in r²SCAN", "program": "dft"}, "notes": ["The remaining notes are on the crystal's structure and ground state.", "r²SCAN can give a metal moments that are too large, or that the real one lacks, and can choose the wrong order."], "caution": "The crystal's structure or ground state is in some doubt; see the notes after the results.", "structure": {"cell": {"a": 9.596, "c": 3.894}, "sites": [["La", "1a", 0, 0, 0], ["La", "1d", "1/3", "2/3", 0.5], ["Mn", "3j", 0.4497, 0.212, 0], ["Cu", "3j", 0.0888, 0.7098, 0], ["Cu", "3k", 0.0345, 0.2811, 0.5], ["Cu", "3k", 0.5078, 0.4532, 0.5], ["P", "1f", "2/3", "1/3", 0.5], ["P", "3j", 0.076, 0.4464, 0], ["P", "3k", 0.2517, 0.2195, 0.5]], "relaxed_in": "r²SCAN", "starting_structure": "a measured one from the Crystallography Open Database"}, "ground_state": {"method": "r²SCAN", "program": "dft", "energy_above_hull_meV_per_atom": 0, "magnetic_order": "ferrimagnetic", "kind_of_order_is_decided_in_this_method": false}, "notes_on_the_results": {"notes": ["The anisotropy is not settled, since the spins' response to spin–orbit coupling comes out unstable. An unstable response may be the method's fault, or the calculated collinear order may be no minimum.", "The remaining notes are on the crystal's structure and ground state.", "The magnetic order is undecided, since the lowest states are too close to rank with confidence.", "A non-collinear magnetic order, of which none was calculated, is likely to be lower.", "In its magnetic order, a distortion shifts atoms by up to 0.03 Å, which is averaged out in the structure that is given."]}, "run_times": {"this_calculation": ["r²SCAN single point with force-theorem magnetic anisotropy, stopped by an error, 3 runs (21 atoms, 144 k-points, spin-polarised): 4.9 to 14 min each on 16 vCPUs (AMD EPYC), summing to 24 min."]}}